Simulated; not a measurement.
{"material": "amorphous Zr₀.₈Sc₀.₂O₁.₉ on Ge", "family": "amorphous insulators on silicon, germanium and other cubic channels", "design": {"channel": "Ge", "host": "Zr", "guest": "Sc", "share": 0.2, "nitrogen": 0}, "what": "one periodic stack of amorphous Zr₀.₈Sc₀.₂O₁.₉ and Ge(001), with two interfaces", "formula": "Sc8Zr32Ge88O92", "method": "A stack is periodic, with two abrupt interfaces on Ge(001), and has no native oxide, interlayer, hydrogen or fixed charge. The insulator has just enough extra anions to take the electrons of the faces' cut bonds. The insulator was melted and quenched between the faces by the learned potential PET-MAD, with every mass set to 25 u, under restraints that keep the channel whole, its back bonds free of anions, the anions apart and the film unpolarised. Then r²SCAN relaxed it for up to about eight steps at one k-point, with the channel's inner planes held, and lined up the two sides by the potentials at their atoms. The insulator's edges are medians over 6 cells of the glass alone, which PET-MAD quenched and r²SCAN relaxed. They are from PBE0 with 1/ε∞ of exact exchange, in one snapshot of PET-MAD's zero-point and 300 K vibrations. The channel's edges are HSE06's at r²SCAN's lattice, with the valence edge raised as spin–orbit coupling raises r²SCAN's. The code is our DFT code, but for the channel's lattice and spin–orbit shift and the glass's ε∞, which are VASP's.", "check_against_measurements": {"summary": "This method failed its check, against internal photoemission from one group on 12 channels and photoemission from seven groups on silicon. Between channels, a change in the insulator's conduction edge over the channel's valence edge was 0.68 eV off (root mean square), where 0.5 was allowed and predicting no change gives 0.70. A change of insulator was 0.69 eV off for electrons, against 0.64, and 0.87 for holes, against 0.92. Without silica, both were about twice as far off as predicting no change. Against internal photoemission, the conduction edges of insulators other than silica lay 0.5 eV too low on silicon, on average, and 0.5 eV too high on germanium. Barriers for holes were 0.7 eV too high on average, and Al₂O₃'s and HfO₂'s on silicon 0.9 to 2.3 eV too high. Nine of the alloy channels weren't compared, SiGe among them. The channel's gap, which the barrier for electrons subtracts, is unchecked, as are the density, the permittivity and the bonds.", "properties": {}}, "caveats": ["The potential feels no long-range field, and it sets where the ions near the interface end up, and so the interface's dipole. Melting eight pairs again in r²SCAN moved their mean barriers by up to 0.7 eV, and the standard errors leave that out.", "A stack has a gap if r²SCAN gives it over 0.3 eV at its one k-point. The others are averaged in, and the mean is unsound if they are the majority.", "By our own rule, a cell is partly crystallised if its cations' strongest Bragg peak is over half a perfect crystal's. Glassy ones have 0.15 to 0.4 of it, and some lie between.", "The hybrid's gaps of these glasses can miss those of real films by about 2 eV either way. Silica's is 9.9 eV against a measured 8.9 (Afanas'ev and Stesmans, 2000)."], "this_stack": {"electron_barrier_ev": 2.486, "hole_barrier_ev": 2.619, "r2scan_gap_at_one_k_point_ev": 0.874}, "mean_of_all_stacks": {"electron_barrier_ev": 2.372, "hole_barrier_ev": 2.735, "percent_with_a_gap": 100.0}, "partly_crystallised": false, "strongest_bragg_peak_of_the_cations": 0.299, "mean_atom_of_the_channel_faces": {"bonds_to_insulator_anions": 2.0, "bonds_to_insulator_cations": 0.0, "bonds_along_the_face": 0.0, "share_with_under_four_bonds": 0.0}, "largest_force_left_ev_angstrom": 0.055, "quench_ps": 14.4, "structure_from_learned_potential": {"lattice_angstrom": [[11.361, 0.0, 0.0], [0.0, 11.361, 0.0], [0.0, 0.0, 30.271]], "sites_fractional": [["Ge", 0.0096, 0.01, 0.4594], ["Ge", 0.2225, 0.228, 0.4696], ["Ge", 0.0178, 0.5243, 0.4659], ["Ge", 0.2241, 0.7407, 0.4684], ["Ge", 0.5181, 0.0069, 0.4679], ["Ge", 0.7154, 0.2319, 0.4816], ["Ge", 0.5285, 0.5166, 0.4761], ["Ge", 0.7194, 0.7417, 0.4649], ["Ge", 0.1249, 0.3765, 0.4212], ["Ge", 0.3747, 0.1243, 0.4254], ["Ge", 0.1243, 0.8721, 0.4162], ["Ge", 0.3759, 0.6196, 0.4287], ["Ge", 0.627, 0.3747, 0.4267], ["Ge", 0.8617, 0.1368, 0.4264], ["Ge", 0.6194, 0.8768, 0.4166], ["Ge", 0.868, 0.6277, 0.4231], ["Ge", 0.9948, 0.2513, 0.3767], ["Ge", 0.254, 0.0024, 0.3752], ["Ge", 0.9942, 0.7462, 0.3743], ["Ge", 0.2541, 0.5004, 0.3768], ["Ge", 0.4992, 0.2519, 0.3782], ["Ge", 0.7521, 0.004, 0.3758], ["Ge", 0.4918, 0.7453, 0.3762], ["Ge", 0.7498, 0.4963, 0.3769], ["Ge", 0.125, 0.125, 0.3284], ["Ge", 0.375, 0.375, 0.3284], ["Ge", 0.125, 0.625, 0.3284], ["Ge", 0.375, 0.875, 0.3284], ["Ge", 0.625, 0.125, 0.3284], ["Ge", 0.875, 0.375, 0.3284], ["Ge", 0.625, 0.625, 0.3284], ["Ge", 0.875, 0.875, 0.3284], ["Ge", 0.0, 0.0, 0.2815], ["Ge", 0.25, 0.25, 0.2815], ["Ge", 0.0, 0.5, 0.2815], ["Ge", 0.25, 0.75, 0.2815], ["Ge", 0.5, 0.0, 0.2815], ["Ge", 0.75, 0.25, 0.2815], ["Ge", 0.5, 0.5, 0.2815], ["Ge", 0.75, 0.75, 0.2815], ["Ge", 0.125, 0.375, 0.2346], ["Ge", 0.375, 0.125, 0.2346], ["Ge", 0.125, 0.875, 0.2346], ["Ge", 0.375, 0.625, 0.2346], ["Ge", 0.625, 0.375, 0.2346], ["Ge", 0.875, 0.125, 0.2346], ["Ge", 0.625, 0.875, 0.2346], ["Ge", 0.875, 0.625, 0.2346], ["Ge", 0.0, 0.25, 0.1876], ["Ge", 0.25, 0.0, 0.1876], ["Ge", 0.0, 0.75, 0.1876], ["Ge", 0.25, 0.5, 0.1876], ["Ge", 0.5, 0.25, 0.1876], ["Ge", 0.75, 0.0, 0.1876], ["Ge", 0.5, 0.75, 0.1876], ["Ge", 0.75, 0.5, 0.1876], ["Ge", 0.125, 0.125, 0.1407], ["Ge", 0.375, 0.375, 0.1407], ["Ge", 0.125, 0.625, 0.1407], ["Ge", 0.375, 0.875, 0.1407], ["Ge", 0.625, 0.125, 0.1407], ["Ge", 0.875, 0.375, 0.1407], ["Ge", 0.625, 0.625, 0.1407], ["Ge", 0.875, 0.875, 0.1407], ["Ge", 0.0091, 0.9963, 0.094], ["Ge", 0.2581, 0.2439, 0.0923], ["Ge", 0.0018, 0.4999, 0.0918], ["Ge", 0.2511, 0.75, 0.0911], ["Ge", 0.5051, 0.0015, 0.0908], ["Ge", 0.7548, 0.2508, 0.0905], ["Ge", 0.5033, 0.4979, 0.0929], ["Ge", 0.7517, 0.7539, 0.0938], ["Ge", 0.1331, 0.372, 0.0475], ["Ge", 0.3973, 0.1351, 0.0407], ["Ge", 0.1352, 0.8825, 0.0426], ["Ge", 0.381, 0.625, 0.046], ["Ge", 0.6367, 0.3862, 0.0431], ["Ge", 0.8957, 0.1274, 0.0471], ["Ge", 0.6388, 0.8833, 0.0444], ["Ge", 0.8807, 0.6368, 0.0467], ["Ge", 0.0371, 0.2319, 0.9958], ["Ge", 0.2539, 0.0244, 0.9956], ["Ge", 0.9871, 0.7759, 0.9973], ["Ge", 0.2755, 0.4755, 0.0012], ["Ge", 0.5046, 0.2891, 0.9902], ["Ge", 0.7897, 0.9953, 0.9988], ["Ge", 0.5234, 0.7391, 0.0027], ["Ge", 0.7368, 0.5429, 0.9983], ["O", 0.4083, 0.5194, 0.7985], ["O", 0.9983, 0.6073, 0.6524], ["O", 0.4066, 0.7276, 0.8678], ["O", 0.47, 0.927, 0.5136], ["Zr", 0.8503, 0.2202, 0.5935], ["O", 0.1267, 0.5449, 0.5802], ["Sc", 0.3018, 0.192, 0.6019], ["O", 0.6074, 0.295, 0.6994], ["O", 0.7085, 0.8171, 0.6026], ["O", 0.6239, 0.6379, 0.9774], ["Zr", 0.6843, 0.9867, 0.8444], ["O", 0.5946, 0.7183, 0.7915], ["O", 0.5328, 0.5304, 0.7163], ["O", 0.6133, 0.6451, 0.4891], ["O", 0.0145, 0.3291, 0.7792], ["O", 0.4635, 0.2319, 0.8504], ["O", 0.9012, 0.174, 0.653], ["O", 0.0302, 0.7362, 0.9438], ["O", 0.6809, 0.2917, 0.7961], ["Sc", 0.6506, 0.1675, 0.7457], ["O", 0.4336, 0.9221, 0.6261], ["O", 0.136, 0.8801, 0.8687], ["O", 0.1258, 0.1039, 0.483], ["O", 0.5803, 0.9068, 0.8849], ["O", 0.9204, 0.2181, 0.8428], ["O", 0.8915, 0.5402, 0.8051], ["O", 0.0287, 0.0428, 0.9132], ["O", 0.1831, 0.5032, 0.761], ["Zr", 0.121, 0.3967, 0.9081], ["O", 0.4627, 0.2706, 0.6083], ["Zr", 0.3619, 0.7557, 0.6564], ["O", 0.0722, 0.3781, 0.6901], ["Sc", 0.632, 0.9105, 0.6594], ["O", 0.8488, 0.9705, 0.8741], ["O", 0.2726, 0.0448, 0.5593], ["Zr", 0.8471, 0.9399, 0.7349], ["O", 0.6935, 0.6226, 0.8557], ["O", 0.8269, 0.0454, 0.578], ["O", 0.7164, 0.5434, 0.566], ["O", 0.2345, 0.2872, 0.5232], ["O", 0.0167, 0.9587, 0.7757], ["Zr", 0.0861, 0.5622, 0.8124], ["O", 0.8835, 0.8837, 0.973], ["O", 0.9098, 0.7523, 0.7533], ["O", 0.5026, 0.4524, 0.8705], ["O", 0.7073, 0.1477, 0.8727], ["O", 0.336, 0.136, 0.6624], ["Zr", 0.0918, 0.0445, 0.5564], ["O", 0.4435, 0.7189, 0.5803], ["Zr", 0.0962, 0.3685, 0.5574], ["Zr", 0.1018, 0.912, 0.6483], ["Zr", 0.9457, 0.2581, 0.7053], ["O", 0.7677, 0.5881, 0.649], ["O", 0.1109, 0.6404, 0.4895], ["Sc", 0.1064, 0.7156, 0.5628], ["O", 0.7385, 0.6051, 0.735], ["O", 0.9794, 0.4464, 0.5131], ["Zr", 0.1655, 0.8987, 0.8038], ["O", 0.9005, 0.7278, 0.86], ["Zr", 0.7894, 0.7014, 0.7978], ["O", 0.0952, 0.1681, 0.7316], ["Zr", 0.3501, 0.3758, 0.8423], ["Zr", 0.5163, 0.6171, 0.8408], ["Zr", 0.0195, 0.1391, 0.793], ["Zr", 0.402, 0.1114, 0.8046], ["Zr", 0.6157, 0.3014, 0.8752], ["O", 0.9265, 0.6961, 0.5642], ["O", 0.3036, 0.2715, 0.791], ["Sc", 0.4429, 0.2708, 0.6809], ["O", 0.3836, 0.3824, 0.9764], ["Zr", 0.3528, 0.5409, 0.7343], ["O", 0.1619, 0.146, 0.9776], ["Zr", 0.3718, 0.0032, 0.7059], ["Zr", 0.8407, 0.3596, 0.8031], ["Zr", 0.6833, 0.4552, 0.6894], ["Zr", 0.845, 0.8741, 0.563], ["Zr", 0.5806, 0.7108, 0.7253], ["O", 0.9518, 0.8793, 0.6812], ["O", 0.246, 0.8802, 0.6875], ["O", 0.8143, 0.5203, 0.9491], ["O", 0.2238, 0.7955, 0.6095], ["O", 0.994, 0.2802, 0.9404], ["O", 0.4586, 0.1471, 0.7353], ["O", 0.9802, 0.9492, 0.5117], ["O", 0.5451, 0.7252, 0.6573], ["O", 0.2022, 0.3405, 0.6112], ["O", 0.3041, 0.9816, 0.7685], ["O", 0.8597, 0.1315, 0.7537], ["Sc", 0.1976, 0.0814, 0.8931], ["O", 0.2315, 0.2696, 0.887], ["O", 0.7088, 0.0326, 0.7017], ["O", 0.7627, 0.8897, 0.7932], ["O", 0.7306, 0.8108, 0.7006], ["O", 0.7316, 0.2781, 0.5372], ["O", 0.2095, 0.484, 0.8539], ["O", 0.3536, 0.0051, 0.8574], ["O", 0.7649, 0.8324, 0.5075], ["O", 0.5758, 0.062, 0.7986], ["O", 0.5079, 0.8972, 0.7081], ["O", 0.5756, 0.2776, 0.9391], ["Zr", 0.9813, 0.86, 0.898], ["O", 0.3926, 0.7101, 0.7252], ["Zr", 0.604, 0.6584, 0.5985], ["O", 0.731, 0.3387, 0.6225], ["Zr", 0.3701, 0.8825, 0.5646], ["O", 0.2349, 0.8047, 0.522], ["O", 0.029, 0.8845, 0.586], ["O", 0.3225, 0.3807, 0.7043], ["O", 0.5083, 0.4435, 0.526], ["O", 0.1412, 0.7212, 0.8017], ["Zr", 0.8749, 0.5486, 0.5965], ["Sc", 0.8713, 0.6907, 0.6936], ["Sc", 0.1808, 0.3257, 0.7429], ["O", 0.2925, 0.9854, 0.9405], ["O", 0.7776, 0.0966, 0.9557], ["O", 0.1854, 0.4978, 0.9543], ["O", 0.4479, 0.8103, 0.961], ["O", 0.9544, 0.3885, 0.6009], ["O", 0.5564, 0.4979, 0.6276], ["O", 0.1557, 0.0845, 0.8278], ["Zr", 0.4161, 0.877, 0.9011], ["O", 0.0107, 0.2035, 0.5564], ["O", 0.8202, 0.375, 0.7255], ["Zr", 0.5929, 0.3768, 0.5819], ["O", 0.123, 0.068, 0.6231], ["Zr", 0.1399, 0.4944, 0.6474], ["O", 0.7709, 0.3982, 0.8668], ["Zr", 0.8795, 0.1359, 0.9027], ["Zr", 0.8396, 0.5592, 0.8865], ["O", 0.6124, 0.1164, 0.49], ["O", 0.2737, 0.5963, 0.6674], ["O", 0.0018, 0.4908, 0.8749]]}, "structure_after_r2scan": {"lattice_angstrom": [[11.361, 0.0, 0.0], [0.0, 11.361, 0.0], [0.0, 0.0, 30.271]], "sites_fractional": [["Ge", 0.0088, 0.0024, 0.4606], ["Ge", 0.2163, 0.2203, 0.4711], ["Ge", 0.0121, 0.518, 0.4647], ["Ge", 0.2179, 0.7347, 0.468], ["Ge", 0.5112, 0.004, 0.4704], ["Ge", 0.7108, 0.2266, 0.4811], ["Ge", 0.5228, 0.5138, 0.4742], ["Ge", 0.7141, 0.7375, 0.4649], ["Ge", 0.1228, 0.3716, 0.4218], ["Ge", 0.3708, 0.1214, 0.4268], ["Ge", 0.123, 0.8701, 0.4163], ["Ge", 0.3707, 0.6173, 0.4286], ["Ge", 0.6246, 0.3724, 0.4266], ["Ge", 0.8605, 0.1291, 0.4282], ["Ge", 0.6146, 0.8755, 0.4182], ["Ge", 0.8647, 0.6258, 0.4235], ["Ge", 0.9917, 0.2472, 0.3769], ["Ge", 0.2526, 0.0008, 0.3748], ["Ge", 0.9925, 0.7443, 0.374], ["Ge", 0.251, 0.4973, 0.3763], ["Ge", 0.4968, 0.2489, 0.378], ["Ge", 0.7486, 0.0011, 0.3759], ["Ge", 0.4896, 0.7438, 0.3759], ["Ge", 0.7481, 0.4945, 0.3762], ["Ge", 0.125, 0.125, 0.3284], ["Ge", 0.375, 0.375, 0.3284], ["Ge", 0.125, 0.625, 0.3284], ["Ge", 0.375, 0.875, 0.3284], ["Ge", 0.625, 0.125, 0.3284], ["Ge", 0.875, 0.375, 0.3284], ["Ge", 0.625, 0.625, 0.3284], ["Ge", 0.875, 0.875, 0.3284], ["Ge", 0.0, 0.0, 0.2815], ["Ge", 0.25, 0.25, 0.2815], ["Ge", 0.0, 0.5, 0.2815], ["Ge", 0.25, 0.75, 0.2815], ["Ge", 0.5, 0.0, 0.2815], ["Ge", 0.75, 0.25, 0.2815], ["Ge", 0.5, 0.5, 0.2815], ["Ge", 0.75, 0.75, 0.2815], ["Ge", 0.125, 0.375, 0.2346], ["Ge", 0.375, 0.125, 0.2346], ["Ge", 0.125, 0.875, 0.2346], ["Ge", 0.375, 0.625, 0.2346], ["Ge", 0.625, 0.375, 0.2346], ["Ge", 0.875, 0.125, 0.2346], ["Ge", 0.625, 0.875, 0.2346], ["Ge", 0.875, 0.625, 0.2346], ["Ge", 0.0, 0.25, 0.1876], ["Ge", 0.25, 0.0, 0.1876], ["Ge", 0.0, 0.75, 0.1876], ["Ge", 0.25, 0.5, 0.1876], ["Ge", 0.5, 0.25, 0.1876], ["Ge", 0.75, 0.0, 0.1876], ["Ge", 0.5, 0.75, 0.1876], ["Ge", 0.75, 0.5, 0.1876], ["Ge", 0.125, 0.125, 0.1407], ["Ge", 0.375, 0.375, 0.1407], ["Ge", 0.125, 0.625, 0.1407], ["Ge", 0.375, 0.875, 0.1407], ["Ge", 0.625, 0.125, 0.1407], ["Ge", 0.875, 0.375, 0.1407], ["Ge", 0.625, 0.625, 0.1407], ["Ge", 0.875, 0.875, 0.1407], ["Ge", 0.0079, 0.9968, 0.0946], ["Ge", 0.2558, 0.2436, 0.0924], ["Ge", 0.0002, 0.4996, 0.0929], ["Ge", 0.2497, 0.7493, 0.0921], ["Ge", 0.5025, 0.0018, 0.0919], ["Ge", 0.7529, 0.2514, 0.0918], ["Ge", 0.5012, 0.4974, 0.0931], ["Ge", 0.7505, 0.7538, 0.0944], ["Ge", 0.1255, 0.369, 0.0479], ["Ge", 0.3908, 0.1298, 0.0406], ["Ge", 0.1309, 0.8787, 0.0433], ["Ge", 0.3745, 0.6216, 0.0462], ["Ge", 0.6321, 0.3818, 0.0434], ["Ge", 0.8886, 0.1249, 0.0487], ["Ge", 0.6315, 0.8802, 0.0457], ["Ge", 0.8768, 0.6326, 0.0475], ["Ge", 0.0283, 0.2264, 0.9978], ["Ge", 0.2462, 0.0191, 0.9963], ["Ge", 0.9803, 0.7739, 0.9998], ["Ge", 0.2678, 0.4705, 0.0021], ["Ge", 0.4976, 0.2825, 0.9919], ["Ge", 0.782, 0.991, 0.0019], ["Ge", 0.5158, 0.7373, 0.0044], ["Ge", 0.7301, 0.5407, 0.0003], ["O", 0.3931, 0.5042, 0.7985], ["O", 0.9796, 0.5929, 0.6531], ["O", 0.3946, 0.7105, 0.8709], ["O", 0.4591, 0.9333, 0.5182], ["Zr", 0.8474, 0.2203, 0.5925], ["O", 0.1196, 0.5382, 0.5803], ["Sc", 0.2983, 0.1926, 0.5967], ["O", 0.5963, 0.2842, 0.6981], ["O", 0.6975, 0.816, 0.6046], ["O", 0.6179, 0.6364, 0.9801], ["Zr", 0.671, 0.9744, 0.8452], ["O", 0.5779, 0.7045, 0.7925], ["O", 0.5173, 0.5172, 0.7159], ["O", 0.6061, 0.6422, 0.488], ["O", 0.998, 0.3142, 0.7796], ["O", 0.4483, 0.2147, 0.8499], ["O", 0.8719, 0.1724, 0.6535], ["O", 0.0241, 0.7355, 0.9463], ["O", 0.6653, 0.2781, 0.7978], ["Sc", 0.6354, 0.155, 0.745], ["O", 0.4135, 0.9148, 0.6305], ["O", 0.1224, 0.8687, 0.8676], ["O", 0.1178, 0.1003, 0.4859], ["O", 0.5667, 0.8936, 0.8853], ["O", 0.908, 0.2045, 0.8442], ["O", 0.8761, 0.5256, 0.8071], ["O", 0.0178, 0.0308, 0.9145], ["O", 0.1681, 0.4868, 0.7618], ["Zr", 0.1105, 0.3857, 0.9089], ["O", 0.459, 0.2646, 0.606], ["Zr", 0.3452, 0.7399, 0.656], ["O", 0.0559, 0.3638, 0.6903], ["Sc", 0.6178, 0.8996, 0.6625], ["O", 0.8356, 0.9586, 0.8761], ["O", 0.2492, 0.0336, 0.5644], ["Zr", 0.8324, 0.9243, 0.7371], ["O", 0.6777, 0.6037, 0.8555], ["O", 0.85, 0.0393, 0.5756], ["O", 0.6998, 0.54, 0.5653], ["O", 0.2352, 0.2783, 0.5253], ["O", 0.0014, 0.9443, 0.7757], ["Zr", 0.0722, 0.5485, 0.813], ["O", 0.8728, 0.8776, 0.9774], ["O", 0.8959, 0.7359, 0.7552], ["O", 0.4865, 0.4353, 0.8703], ["O", 0.6944, 0.1337, 0.8746], ["O", 0.324, 0.1302, 0.6583], ["Zr", 0.0654, 0.0357, 0.5607], ["O", 0.4309, 0.7161, 0.5829], ["Zr", 0.0931, 0.3665, 0.5554], ["Zr", 0.0832, 0.8889, 0.6495], ["Zr", 0.9281, 0.2465, 0.7064], ["O", 0.7482, 0.5859, 0.6489], ["O", 0.1042, 0.6345, 0.489], ["Sc", 0.0949, 0.7054, 0.5609], ["O", 0.7223, 0.5909, 0.7358], ["O", 0.9733, 0.4396, 0.5121], ["Zr", 0.1532, 0.8859, 0.802], ["O", 0.8845, 0.7135, 0.8624], ["Zr", 0.7724, 0.6851, 0.7982], ["O", 0.077, 0.1554, 0.7319], ["Zr", 0.3351, 0.3577, 0.8413], ["Zr", 0.5001, 0.6007, 0.8412], ["Zr", 0.0026, 0.1254, 0.7934], ["Zr", 0.389, 0.0944, 0.8021], ["Zr", 0.6001, 0.2861, 0.875], ["O", 0.9111, 0.6814, 0.5646], ["O", 0.2885, 0.2533, 0.7903], ["Sc", 0.4308, 0.2606, 0.679], ["O", 0.3775, 0.3772, 0.9798], ["Zr", 0.3374, 0.5262, 0.734], ["O", 0.1521, 0.14, 0.9814], ["Zr", 0.3572, 0.9919, 0.701], ["Zr", 0.8255, 0.3453, 0.8043], ["Zr", 0.6703, 0.4456, 0.6897], ["Zr", 0.8353, 0.8623, 0.5642], ["Zr", 0.5622, 0.6994, 0.7265], ["O", 0.9329, 0.8586, 0.6829], ["O", 0.2305, 0.8643, 0.6878], ["O", 0.8041, 0.5151, 0.9506], ["O", 0.2098, 0.7804, 0.6095], ["O", 0.9842, 0.2704, 0.9426], ["O", 0.4458, 0.1341, 0.7329], ["O", 0.9817, 0.9305, 0.5112], ["O", 0.5309, 0.7178, 0.6587], ["O", 0.1934, 0.3333, 0.6108], ["O", 0.2895, 0.9698, 0.7659], ["O", 0.8426, 0.1184, 0.7552], ["Sc", 0.1848, 0.0669, 0.8912], ["O", 0.2169, 0.2549, 0.8873], ["O", 0.6953, 0.02, 0.703], ["O", 0.7499, 0.8744, 0.7953], ["O", 0.7139, 0.7987, 0.7042], ["O", 0.7279, 0.272, 0.5375], ["O", 0.196, 0.4683, 0.8542], ["O", 0.3387, 0.9874, 0.8558], ["O", 0.753, 0.8275, 0.509], ["O", 0.5644, 0.0497, 0.7984], ["O", 0.4931, 0.887, 0.711], ["O", 0.5623, 0.2659, 0.94], ["Zr", 0.9702, 0.8473, 0.8977], ["O", 0.3766, 0.6959, 0.7251], ["Zr", 0.592, 0.654, 0.6001], ["O", 0.7288, 0.3495, 0.621], ["Zr", 0.354, 0.8779, 0.5664], ["O", 0.2321, 0.7932, 0.5223], ["O", 0.015, 0.8637, 0.5868], ["O", 0.3086, 0.3656, 0.7048], ["O", 0.5004, 0.4383, 0.5238], ["O", 0.1287, 0.7071, 0.8025], ["Zr", 0.8571, 0.5366, 0.5976], ["Sc", 0.8561, 0.6797, 0.6945], ["Sc", 0.1664, 0.3101, 0.7423], ["O", 0.2809, 0.9792, 0.9409], ["O", 0.7676, 0.0896, 0.9582], ["O", 0.1796, 0.4869, 0.9543], ["O", 0.4385, 0.8076, 0.9628], ["O", 0.9518, 0.3834, 0.6011], ["O", 0.5395, 0.4927, 0.6259], ["O", 0.1414, 0.07, 0.8264], ["Zr", 0.4024, 0.8642, 0.9014], ["O", 0.0077, 0.204, 0.5577], ["O", 0.8042, 0.3638, 0.7275], ["Zr", 0.5857, 0.3766, 0.5796], ["O", 0.0894, 0.0473, 0.6279], ["Zr", 0.1222, 0.4807, 0.6472], ["O", 0.7574, 0.3817, 0.8688], ["Zr", 0.8676, 0.1236, 0.9042], ["Zr", 0.8252, 0.5448, 0.8869], ["O", 0.6068, 0.1137, 0.4916], ["O", 0.2551, 0.5819, 0.6686], ["O", 0.9892, 0.4794, 0.8766]]}, "definitions": "The barrier for holes is the channel's valence edge less the insulator's, and that for electrons is the insulator's conduction edge less the channel's. By our own rule, the glass's valence edge passes over one filled level for every 20 anions, which in oxides usually puts it 0.2 to 0.7 eV under the highest, and with nitrogen can put it further. Its conduction edge passes over up to as many empty levels that are spread over fewer than ten atoms.", "run_times": ["r²SCAN and HSE06 on the channel's crystal in our DFT code (8 atoms): 44 s on 16 vCPUs (Intel Xeon).", "melt, quench and vibrations of the glass with PET-MAD, 6 runs (87 atoms): 1,671 to 1,768 s each on 4 vCPUs (AMD EPYC).", "r²SCAN relaxation of the glass in our DFT code, 6 runs (87 atoms): 64 to 250 s each on 16 vCPUs (AMD EPYC, Intel Xeon).", "levels of the glass in our DFT code, once with HSE06 and twice with dielectric-dependent PBE0, 6 runs (87 atoms): 143 to 413 s each on 16 vCPUs (AMD EPYC).", "melt and quench of the insulator on the channel with PET-MAD, 10 runs (220 atoms): 572 to 1,287 s each on 16 vCPUs (AMD EPYC, Intel Xeon).", "r²SCAN relaxation of the stack in our DFT code, 10 runs (220 atoms): 162 to 373 s each on 16 vCPUs (AMD EPYC, Intel Xeon)."]}